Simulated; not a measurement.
{"formula": "Mg7Ga2", "space_group": "P-31m", "property": "optical response and colour of a metal", "method": {"name": "r²SCAN", "program": "dft", "known_error": "In our tests on 21 metals, its reflectance near 633 nm missed the measured one by 4 percentage points in the median, but by 19 to 28 in copper, TiN and AuAl₂, and in an earlier test by 38 in VN."}, "notes": ["The spectrum is that of independent particles, without local fields or spin–orbit coupling. The free electrons' damping isn't calculated, but taken as 0.1 eV. The transitions between bands are smeared by 0.1 eV, and their lifetimes, which would smooth peaks and dips, are left out.", "A reflectance is a flat surface's at normal incidence, and the colour is that of its mirror reflection in daylight. They and ε are means over polarisations. The film is free-standing and has that mean ε, and the sunlight is AM1.5G. The sphere is far smaller than the wavelength, and a value for a range is a mean over photon energy.", "The lowest plasmon is taken as the first energy at which ε₁ rises through zero with an ε₂ under 2, or under 5 if that zero is sharp. The strongest peak of energy loss can lie far higher. Over 8 eV ε₁ often grazes zero, so the plasmon can be many eV wide, and another zero could have counted. Its energy hasn't been tested against measurement."], "values": {"unscreened_plasma_energy_of_free_electrons_eV": 6.26, "least_unscreened_plasma_energy_over_polarisations_eV": 5.99, "polarisation_of_plasmon_and_onset": "none, as they are those of the mean ε", "lowest_plasmon_eV": 11.88, "interband_onset_eV": null, "reflectance_percent": {"450 nm": 88, "550 nm": 87, "633 nm": 86, "650 nm": 86}, "permittivity_at_633_nm": {"ε1": -34, "ε2": 17}, "interband_ε2": {"0.5 eV": 162, "0.75 eV": 114, "1 eV": 67, "1.25 eV": 42, "1.5 eV": 31, "2 eV": 16, "3 eV": 3.9, "5 eV": 0.9}, "plasmonic_quality_−ε1/ε2_at_633_nm": 2.0, "colour_CIELAB": {"L*": 95, "a*": 0, "b*": -1, "C*": 1}, "sunlight_absorbed_by_an_opaque_piece_percent": 13, "daylight_through_a_10_nm_film_percent": 17, "width_of_hyperbolic_range_eV": 0.0, "absorption_of_a_small_sphere_in_water_um2_per_um3": {"400 to 700 nm": 5.0, "700 to 1350 nm": 1.4}, "mean_interband_ε2_from_800_to_2500_nm": 76}, "structure": {"cell": {"a": 5.452, "c": 7.316}, "sites": [["Mg", "1a", 0, 0, 0], ["Mg", "6k", 0.3406, 0, 0.3231], ["Ga", "2c", "1/3", "2/3", 0]], "relaxed_in": "r²SCAN", "starting_structure": "a calculated one from the Alexandria database"}, "ground_state": {"method": "r²SCAN", "program": "dft", "energy_above_hull_meV_per_atom": 86, "magnetic_order": "none"}, "notes_on_the_results": {"notes": ["The free electrons' plasma energy is 6.26 eV (6.4 across c and 6.0 along c). With the transitions between bands, the lowest plasmon lies at 11.88 eV, where the mean ε₁ rises through zero and ε₂, with the free electrons' part, is 0.08.", "The mean ε₂ of the transitions between bands is already over 1 at 0.3 eV, the lowest energy that is looked at, so no onset is given. But it falls under 1 higher up. Counting only energies below 5 eV, it stays there longest from 4.80 eV, and that stretch lasts up to 19 eV, as far as is looked. A clear window, in which it stays under 1 just above the plasmon, is looked for only where the plasmon lies under 5 eV.", "At 633 nm, depending on the polarisation, it reflects 87% across c and 85% along c, a contrast of 2 points.", "The absorption of a small sphere of it in water has no strong, clear peak between 0.5 and 5 eV, but rises to 177 μm² per μm³ by 5 eV. The sphere's plasmon needs ε₁ near −3.5 and a small ε₂."]}, "run_times": {"this_property": ["r²SCAN single point with independent-particle optics (9 atoms, 384 k-points, 104 bands, k·p interpolation between the k-points): 72 s on 4 vCPUs (Intel Xeon)."]}}